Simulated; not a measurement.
{"formula": "AuAlO2", "space_group": "P6_3/mmc", "property": "refractive index and optical absorption", "method": {"name": "r²SCAN by independent particles, moved to HSE06's gap, without excitons, local fields, phonons or spin–orbit coupling", "program": "dft", "known_error": "In our tests on 54 crystals with direct gaps over 1.2 eV, it missed the refractive index measured below the gap by 3% on average, while Abbe numbers were about a quarter too high, and absorption near the edge was often only half the measured."}, "notes": ["If p, d or f levels of Au form a band edge, spin–orbit coupling mixes them, which can shrink the spread between polarisations.", "The onsets share the error of HSE06's gap. In our tests on 150 semiconductors to which it gave 1 to 4 eV, HSE06 missed the measured gap by 0.3 eV on average, and was up to about 1 eV too narrow in ionic ones.", "Coordinates of k are in the reciprocal axes of the conventional cell."], "caution": "Some of these results are doubtful; see the notes after them.", "values": {"refractive_index_at_long_wavelengths": 2.66, "electronic_permittivity": 7.07, "refractive_index_at_589_nm": 3.0, "refractive_index_at_589_nm_by_polarisation": {"across c": 3.27, "along c": 2.39}, "birefringence_at_long_wavelengths": 0.522, "birefringence_at_589_nm": 0.878, "abbe_number": null, "onset_of_direct_absorption_at_1_per_μm_eV": 2.64, "onset_above_band_gap_eV": 0.86, "onset_of_direct_absorption_at_10_per_μm_eV": 2.72, "direct_absorption_at_589_nm_per_μm": 0, "efficiency_of_an_ideal_solar_cell_0.5_μm_thick_by_direct_absorption_percent": 6.1}, "structure": {"cell": {"a": 2.9, "c": 12.225}, "sites": [["Au", "2c", "1/3", "2/3", 0.25], ["Al", "2a", 0, 0, 0], ["O", "4f", "1/3", "2/3", 0.0771]], "relaxed_in": "r²SCAN", "starting_structure": "a calculated one from the Materials Project"}, "ground_state": {"method": "r²SCAN", "program": "dft", "energy_above_hull_meV_per_atom": 15, "magnetic_order": "none"}, "notes_on_the_results": {"notes": ["Every transition is moved up by 0.49 eV, which makes the least direct gap 2.64 eV, as in HSE06. The band gap in HSE06 is 1.78 eV, and without phonons nothing is absorbed between the two.", "The transition across r²SCAN's least direct gap, at a point near k = (0.47, 0, 0), is allowed: its Kane energy 2|p|²/m is 3.88 eV, as a mean over polarisations (5.8 across c and 0.00 along c).", "Some polarisation reaches 1 per μm at 2.64 eV, and at 2.81 eV all of them do, a spread of 0.18 eV. By axis, it is first reached at 2.64 eV across c and 2.81 eV along c.", "Up to 10 eV, the mean ε₂, smoothed, has peaks of 12 at 3.8 eV and 6.3 at 5.7 eV.", "The mean index rises by 0.5014 from 656 to 486 nm, for an Abbe number of 4.0, which doesn't count, since the crystal absorbs at or near those wavelengths.", "Sunlight (AM1.5G) offers 20.2 mA/cm² above the band gap of 1.78 eV, of which a film 500 nm thick on a mirror, with no reflection at its front, absorbs 4.6 by direct transitions. With only the radiative loss of a perfect absorber with that gap, a film's efficiency would be 6.1%. With so indirect a gap a real film also absorbs with a phonon's help, as silicon does, and could be far more efficient.", "Spin–orbit coupling, which is left out, narrows the least direct gap by 0.29 eV, and may move the onsets by as much.", "The remaining notes are on the crystal's structure and ground state.", "In our tests on compounds of Rh, Ir, Pd, Pt or Au with oxygen or a halogen, so narrow a gap in r²SCAN was typically 45 to 65% narrower than HSE06's, which may itself be too wide."]}, "run_times": {"this_property": ["HSE06 single point with band energies (8 atoms, 243 k-points, bands at 4 k-points): 13 s on 16 vCPUs (AMD EPYC).", "r²SCAN single point with independent-particle optics, 2 runs (8 atoms, 300 k-points): 7 s (1 k-point for the optics, 12 empty bands) and 2.5 min (22 empty bands) on 4 vCPUs (AMD EPYC).", "Together these used 14 vCPU-minutes."]}}